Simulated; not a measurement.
{"series": "Responses to fields and strains: Fluorite oxides with 1 uncompensated anion vacancy, in a cell of 32 formula units, as a (111) film at -2% strain", "what_changes": "the host", "about": "These values are gathered from the members' own records, and the series may have further members that aren't given here. A pair of members is compared in the methods that have both. The methods disagree on it if two put it in opposite orders, each by more than any stated margin, and it's otherwise too close to tell if one is within that margin. Signs are counted likewise. A percentage is null where the mean size is within the margin. Agreement between methods doesn't show that they're right.", "quantities": [{"quantity": "the polar phase's static permittivity normal to the film", "methods_and_checks": ["DFT, for one domain at 0 K, from structures that the learned potential PET-MAD proposed. Each functional has its own relaxations. Against measurements, the static permittivity of stress-free cells in r²SCAN+rVV10 had errors of −31 to +145% (8 values) in HfO2 and its alloys and −11 to +27% (6 values) in ZrO2 and its alloys."], "members": [{"member": "Hf0.5Zr0.5O2", "r²SCAN+rVV10": 23.3, "r²SCAN": 24.1, "PBEsol": 24.6, "LDA": 23.1}, {"member": "HfO2", "r²SCAN+rVV10": 21.4, "r²SCAN": 22.1, "PBEsol": 22.8, "LDA": 21.6}, {"member": "ZrO2", "r²SCAN+rVV10": 25.1, "r²SCAN": 25.9, "PBEsol": 26.4, "LDA": 24.6}], "agreement": {"margin": 0.2, "all methods": {"on_each_member's_sign": {"agree": 3, "disagree": 0}, "on_each_pair's_order": {"agree": 3, "disagree": 0}}, "r²SCAN against r²SCAN+rVV10": {"on_each_member's_sign": {"agree": 3, "disagree": 0}, "on_each_pair's_order": {"agree": 3, "disagree": 0}, "mean_difference": 0.767, "mean_absolute_difference_as_percent_of_the_mean_size": 3.3, "mean_absolute_difference_in_changes_between_members_as_percent_of_their_mean_size": 2.7}, "PBEsol against r²SCAN+rVV10": {"on_each_member's_sign": {"agree": 3, "disagree": 0}, "on_each_pair's_order": {"agree": 3, "disagree": 0}, "mean_difference": 1.33, "mean_absolute_difference_as_percent_of_the_mean_size": 5.7, "mean_absolute_difference_in_changes_between_members_as_percent_of_their_mean_size": 2.7}, "LDA against r²SCAN+rVV10": {"on_each_member's_sign": {"agree": 3, "disagree": 0}, "on_each_pair's_order": {"agree": 3, "disagree": 0}, "mean_difference": -0.167, "mean_absolute_difference_as_percent_of_the_mean_size": 1.3, "mean_absolute_difference_in_changes_between_members_as_percent_of_their_mean_size": 18.9}}}, {"quantity": "the polar phase's e33, in C/m²", "methods_and_checks": ["DFT, for one domain at 0 K, from structures that the learned potential PET-MAD proposed. Each functional has its own relaxations. Signs are for an axis along the polarisation, as counted from the fluorite structure. This quantity wasn't checked against measurements in HfO2 or ZrO2."], "members": [{"member": "Hf0.5Zr0.5O2", "r²SCAN+rVV10": -2.18, "r²SCAN": -1.92, "PBEsol": -2.07, "LDA": -2.36}, {"member": "HfO2", "r²SCAN+rVV10": -1.89, "r²SCAN": -1.67, "PBEsol": -1.81, "LDA": -2.03}, {"member": "ZrO2", "r²SCAN+rVV10": -2.44, "r²SCAN": -2.13, "PBEsol": -2.29, "LDA": -2.65}], "agreement": {"margin": 0.015, "all methods": {"on_each_member's_sign": {"agree": 3, "disagree": 0}, "on_each_pair's_order": {"agree": 3, "disagree": 0}}, "r²SCAN against r²SCAN+rVV10": {"on_each_member's_sign": {"agree": 3, "disagree": 0}, "on_each_pair's_order": {"agree": 3, "disagree": 0}, "mean_difference": 0.263, "mean_absolute_difference_as_percent_of_the_mean_size": 12.1, "mean_absolute_difference_in_changes_between_members_as_percent_of_their_mean_size": 16.4}, "PBEsol against r²SCAN+rVV10": {"on_each_member's_sign": {"agree": 3, "disagree": 0}, "on_each_pair's_order": {"agree": 3, "disagree": 0}, "mean_difference": 0.113, "mean_absolute_difference_as_percent_of_the_mean_size": 5.2, "mean_absolute_difference_in_changes_between_members_as_percent_of_their_mean_size": 12.7}, "LDA against r²SCAN+rVV10": {"on_each_member's_sign": {"agree": 3, "disagree": 0}, "on_each_pair's_order": {"agree": 3, "disagree": 0}, "mean_difference": -0.177, "mean_absolute_difference_as_percent_of_the_mean_size": 8.1, "mean_absolute_difference_in_changes_between_members_as_percent_of_their_mean_size": 12.7}}}, {"quantity": "the polar phase's d33 with its plane clamped, in pm/V", "methods_and_checks": ["DFT, for one domain at 0 K, from structures that the learned potential PET-MAD proposed. Each functional has its own relaxations. Signs are for an axis along the polarisation, as counted from the fluorite structure. This quantity wasn't checked against measurements in HfO2 or ZrO2."], "members": [{"member": "Hf0.5Zr0.5O2", "r²SCAN+rVV10": -3.8, "r²SCAN": -4.06, "PBEsol": -3.63, "LDA": -3.34}, {"member": "HfO2", "r²SCAN+rVV10": -2.36, "r²SCAN": -2.51, "PBEsol": -2.38, "LDA": -2.13}, {"member": "ZrO2", "r²SCAN+rVV10": -3.5, "r²SCAN": -3.62, "PBEsol": -3.38, "LDA": -3.22}], "agreement": {"margin": 0.05, "all methods": {"on_each_member's_sign": {"agree": 3, "disagree": 0}, "on_each_pair's_order": {"agree": 3, "disagree": 0}}, "r²SCAN against r²SCAN+rVV10": {"on_each_member's_sign": {"agree": 3, "disagree": 0}, "on_each_pair's_order": {"agree": 3, "disagree": 0}, "mean_difference": -0.177, "mean_absolute_difference_as_percent_of_the_mean_size": 5.5, "mean_absolute_difference_in_changes_between_members_as_percent_of_their_mean_size": 9.7}, "PBEsol against r²SCAN+rVV10": {"on_each_member's_sign": {"agree": 3, "disagree": 0}, "on_each_pair's_order": {"agree": 3, "disagree": 0}, "mean_difference": 0.09, "mean_absolute_difference_as_percent_of_the_mean_size": 3.2, "mean_absolute_difference_in_changes_between_members_as_percent_of_their_mean_size": 13.2}, "LDA against r²SCAN+rVV10": {"on_each_member's_sign": {"agree": 3, "disagree": 0}, "on_each_pair's_order": {"agree": 3, "disagree": 0}, "mean_difference": 0.323, "mean_absolute_difference_as_percent_of_the_mean_size": 10.0, "mean_absolute_difference_in_changes_between_members_as_percent_of_their_mean_size": 16.0}}}, {"quantity": "the tetragonal phase's static permittivity normal to the film, with its fourfold axis at about 55° to the film's normal", "methods_and_checks": ["DFT, for one domain at 0 K, from structures that the learned potential PET-MAD proposed. Each functional has its own relaxations. Against measurements, the static permittivity of stress-free cells in r²SCAN+rVV10 had errors of −31 to +145% (8 values) in HfO2 and its alloys and −11 to +27% (6 values) in ZrO2 and its alloys."], "members": [{"member": "Hf0.5Zr0.5O2", "note": "In every method the tetragonal cell has distorted with the cell's own period, and only 0% of the Hf and Zr that could have eight bonds keep them. That can halve its permittivity.", "r²SCAN+rVV10": 20.2, "r²SCAN": 19.4, "PBEsol": 19.8, "LDA": 22.3}, {"member": "ZrO2", "r²SCAN+rVV10": 66.8, "r²SCAN": 73.7, "PBEsol": 73.3, "LDA": 51.8}], "agreement": {"margin": 0.5, "all methods": {"on_each_member's_sign": {"agree": 2, "disagree": 0}, "on_each_pair's_order": {"agree": 1, "disagree": 0}}, "r²SCAN against r²SCAN+rVV10": {"on_each_member's_sign": {"agree": 2, "disagree": 0}, "on_each_pair's_order": {"agree": 1, "disagree": 0}, "mean_difference": 3.05, "mean_absolute_difference_as_percent_of_the_mean_size": 8.9, "mean_absolute_difference_in_changes_between_members_as_percent_of_their_mean_size": 16.5}, "PBEsol against r²SCAN+rVV10": {"on_each_member's_sign": {"agree": 2, "disagree": 0}, "on_each_pair's_order": {"agree": 1, "disagree": 0}, "mean_difference": 3.05, "mean_absolute_difference_as_percent_of_the_mean_size": 7.9, "mean_absolute_difference_in_changes_between_members_as_percent_of_their_mean_size": 14.8}, "LDA against r²SCAN+rVV10": {"on_each_member's_sign": {"agree": 2, "disagree": 0}, "on_each_pair's_order": {"agree": 1, "disagree": 0}, "mean_difference": -6.45, "mean_absolute_difference_as_percent_of_the_mean_size": 19.7, "mean_absolute_difference_in_changes_between_members_as_percent_of_their_mean_size": 36.7}}}, {"quantity": "the monoclinic phase's static permittivity normal to the film, with its long axis (when stress-free) at about 55° to the film's normal, its twofold axis at about 55° to the film's normal and the normal within its acute angle", "methods_and_checks": ["DFT, for one domain at 0 K, from structures that the learned potential PET-MAD proposed. Each functional has its own relaxations. Against measurements, the static permittivity of stress-free cells in r²SCAN+rVV10 had errors of −31 to +145% (8 values) in HfO2 and its alloys and −11 to +27% (6 values) in ZrO2 and its alloys."], "members": [{"member": "Hf0.5Zr0.5O2", "note": "In every method the monoclinic cell lies 37 to 43% of the way from the pure phase to the tetragonal phase, so its permittivity can be far from an undistorted one's.", "r²SCAN+rVV10": 20.0, "r²SCAN": 20.1, "PBEsol": 20.6, "LDA": 20.3}, {"member": "HfO2", "note": "In every method the monoclinic cell lies 31 to 35% of the way from the pure phase to the tetragonal phase, so its permittivity can be far from an undistorted one's.", "r²SCAN+rVV10": 19.0, "r²SCAN": 19.3, "PBEsol": 19.9, "LDA": 19.2}], "agreement": {"margin": 0.2, "all methods": {"on_each_member's_sign": {"agree": 2, "disagree": 0}, "on_each_pair's_order": {"agree": 1, "disagree": 0}}, "r²SCAN against r²SCAN+rVV10": {"on_each_member's_sign": {"agree": 2, "disagree": 0}, "on_each_pair's_order": {"agree": 1, "disagree": 0}, "mean_difference": 0.2, "mean_absolute_difference_as_percent_of_the_mean_size": 1.0, "mean_absolute_difference_in_changes_between_members_as_percent_of_their_mean_size": 20.0}, "PBEsol against r²SCAN+rVV10": {"on_each_member's_sign": {"agree": 2, "disagree": 0}, "on_each_pair's_order": {"agree": 1, "disagree": 0}, "mean_difference": 0.75, "mean_absolute_difference_as_percent_of_the_mean_size": 3.8, "mean_absolute_difference_in_changes_between_members_as_percent_of_their_mean_size": 30.0}, "LDA against r²SCAN+rVV10": {"on_each_member's_sign": {"agree": 2, "disagree": 0}, "on_each_pair's_order": {"agree": 1, "disagree": 0}, "mean_difference": 0.25, "mean_absolute_difference_as_percent_of_the_mean_size": 1.3, "mean_absolute_difference_in_changes_between_members_as_percent_of_their_mean_size": 10.0}}}]}